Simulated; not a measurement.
{"formula": "La2Au3As3", "space_group": "P6_3/mcm", "property": "Mössbauer parameters", "of": {"nucleus": "197Au"}, "method": {"name": "r²SCAN+rVV10", "program": "dft", "known_error": "Those of linear gold(I) were 11 to 38% too small, and those of square-planar gold(III) up to 1.9 mm/s off, most of all where the measured one is near zero."}, "notes": ["Spin–orbit coupling is left out, which can move the gradients at and beside Au. In our tests it moved some heavy elements' by next to nothing, and Bi's in Bi₂Se₃ by over half.", "The line was fitted to shifts from −1.47 to +2.45 mm/s, so one outside that range may be further off."], "values": {"sites": {"Au": {"isomer_shift_mm_per_s": null, "quadrupole_splitting_mm_per_s": 4.81, "Vzz_1e21_V_per_m2": 44.9, "asymmetry": 0.25, "Vzz_axis": "along c"}}}, "structure": {"cell": {"a": 7.631, "c": 8.087}, "sites": [["La", "4d", "1/3", "2/3", 0], ["Au", "6g", 0.3286, 0, 0.25], ["As", "6g", 0.6669, 0, 0.25]], "relaxed_in": "r²SCAN+rVV10", "starting_structure": "a calculated one from the Alexandria database"}, "ground_state": {"method": "r²SCAN+rVV10", "program": "dft", "energy_above_hull_meV_per_atom": 108, "magnetic_order": "none"}, "notes_on_the_results": {"notes": ["The parameters are for atoms at rest. Velocities are for the γ ray of 77.3 keV. The splitting has the sign of eQVzz, for the ground level's tabulated quadrupole moment Q of +547 mb (Stone, IAEA, INDC(NDS)-0833, 2021).", "At Au the isomer shift comes out as +3.23 mm/s.", "By Löwdin's projections in the DFT code, Au's d orbitals hold 9.60 electrons, and dxy + dx²−y² − (dxz + dyz)/2 − dz² is −0.06, with z along the axis of Vzz. These counts move charge from anions to cations, so they compare only between sites with like neighbours, and to about 0.03 electron. A positive imbalance makes Vzz more positive, but uneven p orbitals, which aren't counted, often outweigh it.", "The isomer shift is against a source in Pt, from the density at the nucleus by a straight line that is fitted to the measured shifts of 12 sites. It misses those by nearly a fifth of their range, so the shift isn't given as a value."]}, "run_times": {"this_property": ["r²SCAN+rVV10 single point with electric field gradients (16 atoms, 648 k-points): 58 s on 4 vCPUs (Intel Xeon).", "r²SCAN+rVV10 single point with electric field gradients on a coarser k-mesh as a check (16 atoms, 294 k-points): 80 s on 4 vCPUs (Intel Xeon).", "r²SCAN+rVV10 single point (16 atoms, 294 k-points): 38 s on 16 vCPUs (Intel Xeon).", "Together these used 19 vCPU-minutes."]}}